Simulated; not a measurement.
{"formula": "AgRhF6", "space_group": "P-1", "property": "band gap", "method": {"name": "HSE06, without phonons or spin–orbit coupling", "program": "dft", "known_error": "In our one test on a magnet of a 4d or 5d metal HSE06's gap was about 2 eV wider than the measured one, and in 44 magnetic insulators of 3d metals it missed by 0.7 eV on average."}, "notes": ["The least direct gap is taken within one spin.", "HSE06's band edges were sought on its k-mesh, at points where the ground state's bands lie at or near their edges, and where its own levels pointed to a narrower gap. So a place that symmetry doesn't fix is usually taken from those bands, and is only rough.", "An atomic sphere holds only a third to three quarters of a 4d or 5d ion's spin.", "Coordinates of k are in the reciprocal axes of the conventional cell.", "The remaining notes are on the crystal's structure and ground state.", "r²SCAN can choose the wrong magnetic order, or give one to a crystal that really has none."], "caution": "The crystal's structure or ground state is in some doubt; see the notes after the results.", "structure": {"cell": {"a": 4.983, "b": 5.032, "c": 5.539, "alpha": 113.14, "beta": 91.72, "gamma": 118.39}, "sites": [["Ag", "1a", 0, 0, 0], ["Rh", "1f", 0.5, 0, 0.5], ["F", "2i", 0.1266, 0.5792, 0.277], ["F", "2i", 0.2653, 0.1488, 0.7192], ["F", "2i", 0.4351, 0.1753, 0.2638]], "relaxed_in": "r²SCAN", "starting_structure": "a calculated one from the Materials Cloud three-dimensional crystals database, as copied in the data set Massive Atomic Diversity"}, "values": {"band_gap_eV": 1.56, "gap_type": "indirect, but nearly direct", "valence_top_at": "near k = (0.36, 0.09, 0.24)", "conduction_bottom_at": "near k = (0.2, 0.25, 0.25)", "least_direct_gap_eV": 1.58, "least_direct_gap_at": "near k = (0.3, 0.09, 0.33)", "sizes_of_the_largest_moments_within_atomic_spheres_μB": {"Rh": 0.63, "Ag": 0.62, "F": 0.1}}, "ground_state": {"method": "r²SCAN", "program": "dft", "energy_above_hull_meV_per_atom": 0, "band_gap_eV": 0.14, "magnetic_order": "ferromagnetic"}, "notes_on_the_results": {"notes": ["At their nearest, the two edges' k-points lie 0.24 Å⁻¹ apart.", "Both edges belong to the minority spin.", "The remaining notes are on the crystal's structure and ground state.", "The crystal's relaxation began in space group R-3 with 8 atoms in the primitive cell, and didn't keep that symmetry.", "The ground state leaves out spin–orbit coupling, which is strong on Rh, and can change or remove the moments, and with them the order and any gap."]}, "run_times": {"this_property": ["HSE06 single point with band energies, 2 runs (8 atoms, 80 k-points, spin-polarised): 3.3 min (bands at 14 k-points) and 4.2 min (bands at 7 k-points) on 16 vCPUs (Intel Xeon)."]}}